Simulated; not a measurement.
{"formula": "Na2CeI6", "space_group": "R-3", "property": "one free layer's structure and bands, and the energy to peel it off the crystal", "method": {"name": "r²SCAN+rVV10, with HSE06 for the gap that is marked so", "program": "dft", "known_error": "In our tests its exfoliation energies lay within the wide scatter of measurements for three crystals and 35% under the one measurement for a fourth, the gaps of 11 monolayers were on average a fifth narrower than tunnelling spectra give on a substrate (which itself narrows them), and the ionisation energies of three dichalcogenides were within 0.15 eV of the usual values on a substrate, so that with the narrow gaps their affinities came out 0.4 to 0.6 eV too large, while wide-gap BN's ionisation energy was 1.5 eV too small. Those tests were all without HSE06."}, "notes": ["The layer's other figures leave out spin–orbit coupling.", "The shortest contact between the crystal's layers is I–I.", "The layer was relaxed with about 14 Å of vacuum between its images, keeping its symmetry, and wasn't tested for distortions or unstable vibrations. Its cell is converged to about 0.3% by its stress, with any steps made between relaxations in fixed cells.", "The space group and the ground state are the bulk crystal's, as are the sizes of the errors in the later notes, though their warnings about the method hold for the layer too.", "The remaining notes are on the crystal's structure and ground state.", "r²SCAN leaves the 4f electron of trivalent Ce at the Fermi level, which can make an insulator a metal. A partly filled 4f shell has several states in r²SCAN, and a calculation can end in one that is up to 0.1 eV per atom above the lowest.", "With spin–orbit coupling a gap in r²SCAN+rVV10 is usually too narrow, so it needn't be nearer the real one than the gap without."], "caution": "Some of these results are doubtful; see the notes after them.", "values": {"exfoliation_energy_meV_per_Å2": 11.0, "exfoliation_energy_meV_per_atom": 63, "layer_band_gap_eV": 1.09, "layer_gap_is_direct": null, "layer_least_direct_gap_eV": 1.09, "layer_least_direct_gap_at": "K", "layer_band_gap_hse06_eV": 2.06, "layer_band_gap_with_spin_orbit_eV": 0.96, "layer_ionisation_energy_eV": 7.03, "layer_electron_affinity_eV": 5.94, "layer_magnetic_order": "none", "layer_thickness_between_outermost_nuclei_Å": 3.56, "layer_strain_when_freed_percent": 0.0, "layer_spacing_in_the_crystal_Å": 6.91, "shortest_contact_between_layers_Å": 4.19}, "structure": {"free_layer": {"layer_group_in_its_standard_setting": "p-31m", "cell": {"a": 7.708, "b": 7.708, "gamma": 120.0}, "columns": ["element", "x", "y", "height_Å"], "atoms": [["Na", 0.3333, 0.6667, 0.0], ["Na", 0.6667, 0.3333, 0.0], ["Ce", 0.0, 0.0, 0.0], ["I", 0.0, 0.318, -1.782], ["I", 0.318, 0.0, -1.782], ["I", 0.682, 0.682, -1.782], ["I", 0.0, 0.682, 1.782], ["I", 0.318, 0.318, 1.782], ["I", 0.682, 0.0, 1.782]], "relaxed_in": "r²SCAN+rVV10"}, "bulk_crystal": {"cell": {"a": 7.708, "c": 20.717}, "sites": [["Na", "6c", 0, 0, 0.3309], ["Ce", "3a", 0, 0, 0], ["I", "18f", -0.0054, 0.3155, 0.9141]], "relaxed_in": "r²SCAN+rVV10", "starting_structure": "a calculated one, made by putting other elements into a structure from the Materials Project or the Crystallography Open Database and relaxing it with the learned potential PET-OMat"}}, "ground_state": {"method": "r²SCAN+rVV10", "program": "dft", "energy_above_hull_meV_per_atom": 26, "magnetic_order": "none"}, "notes_on_the_results": {"notes": ["The layer's gap comes out indirect, with its valence top at K and its conduction bottom at M, but by under 0.1 eV, too little for the method to settle.", "In HSE06, by the DFT code, at the same positions and without spin–orbit coupling, the layer's gap is 2.06 eV, direct or nearly so. The crystal's gap in HSE06 is 1.92 eV.", "In the DFT code's r²SCAN+rVV10, the layer's gap is 0.96 eV with spin–orbit coupling and 1.09 eV without.", "The remaining notes are on the crystal's structure and ground state.", "At its size, the gap in r²SCAN+rVV10 is typically 20 to 40% too narrow, by our tests, and can be under half the real one.", "Its Ce comes out tetravalent, with no moment, which is doubtful in a compound without N, O, F or Cl: in our tests Ce was trivalent in all 30 such compounds that had a gap and a measured structure, though most of their formulas ask for that. So the real crystal, if it exists, may have moments on Ce, and then a narrower gap or none, whatever the method's usual error."]}, "run_times": {"this_property": ["r²SCAN+rVV10 single point, 9 runs (9 atoms): from 9 s (36 k-points) to 28 s (9 k-points, cell with vacuum) on 4 vCPUs, summing to 3.0 min.", "r²SCAN+rVV10 relaxation in a fixed cell, 2 runs (9 atoms, 9 k-points, cell with vacuum): 18 s (5 steps) and 19 s (4 steps) on 4 vCPUs (AMD EPYC).", "r²SCAN+rVV10 single point with band energies, 2 runs (9 atoms, 9 k-points, bands at 31 k-points, cell with vacuum): 12 to 17 s each on 16 vCPUs.", "r²SCAN+rVV10 single point with band energies, 2 runs (9 atoms, 9 k-points, bands at 6 k-points, cell with vacuum): 23 to 30 s each on 4 vCPUs (Intel Xeon).", "HSE06 single point with band energies (9 atoms, 12 k-points, bands at 3 k-points, cell with vacuum): 2.5 min on 32 vCPUs (Intel Xeon).", "HSE06 single point with band energies (9 atoms, 50 k-points, bands at 4 k-points): 1.7 min on 16 vCPUs (AMD EPYC).", "r²SCAN+rVV10+SOC single point with band energies, 2 runs (9 atoms, 12 k-points, cell with vacuum): 14 s (bands at 11 k-points) and 33 s (with a search for the band edges over many further k-points) on 16 vCPUs.", "Together these used 2.4 vCPU-hours."]}}